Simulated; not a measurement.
{"formula": "HgBeS2", "space_group": "Pna2_1", "property": "band gap under pressure", "method": {"name": "r²SCAN, from cells of slightly less and more volume with the shape and atoms relaxed, at 0 K", "program": "dft", "known_error": "In our tests of r²SCAN on nine mostly stiff crystals without moments, the gap's dE/d ln V was on average 1.0 eV from the measured one and its dE/dP 7 meV per GPa, though a soft crystal's error per GPa can be many times that."}, "notes": ["The slopes leave out spin–orbit coupling, which can change them.", "The remaining notes are on the crystal's structure and ground state.", "The gap in r²SCAN is typically 20 to 30% too narrow, by our tests."], "values": {"gap_slope_with_pressure_meV_per_GPa": 35.8, "gap_slope_with_log_volume_eV": -2.71, "least_direct_gap_slope_with_log_volume_eV": -2.71, "hydrostatic_bulk_modulus_GPa": 75.7}, "structure": {"cell": {"a": 6.446, "b": 7.65, "c": 6.249}, "sites": [["Hg", "4a", 0.0867, 0.1249, 0], ["Be", "4a", 0.0701, 0.6254, 0.0065], ["S", "4a", 0.0507, 0.5936, 0.6683], ["S", "4a", 0.1122, 0.1553, 0.5956]], "relaxed_in": "r²SCAN", "starting_structure": "a calculated one from the Alexandria database"}, "ground_state": {"method": "r²SCAN", "program": "dft", "energy_above_hull_meV_per_atom": 44, "band_gap_eV": 1.97, "band_gap_with_spin_orbit_eV": 1.97, "magnetic_order": "none"}, "notes_on_the_results": {"notes": ["With 2% less and more volume (steps of 0.02 in ln V), and the shape and atoms relaxed, the pressure changes by +1.58 and −1.45 GPa, which is a bulk modulus of 75.7 GPa. Each 1% of volume changes a by 0.41%, b by 0.31% and c by 0.29%.", "The r²SCAN gap changes by +54 meV when squeezed and by −54 meV when stretched, so dE/d ln V is −2.71 eV and dE/dP is 35.8 meV per GPa.", "The gap stays direct, so the least direct gap has nearly the same slope."]}, "run_times": {"this_property": ["r²SCAN relaxation in a fixed cell, 6 runs (16 atoms, 120 k-points): from 12 s (1 step) to 29 s (5 steps) on 16 vCPUs, summing to 2.2 min.", "r²SCAN single point with band energies, 3 runs (16 atoms, 36 k-points, bands at 47 k-points): 10 to 12 s each on 16 vCPUs (AMD EPYC), summing to 33 s.", "Together these used 44 vCPU-minutes."]}}